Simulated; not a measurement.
{"formula": "ZrS3", "space_group": "Cmcm", "property": "point defect", "of": {"defect": "Cl on S's site", "site": ["S", "4c", 0, 0.7233, 0.25]}, "method": {"name": "r²SCAN+rVV10 supercell at one k-point, searched from several starting structures in PBEsol, corrected for its size, and set against HSE06's band edges", "program": "VASP 6.6.1, with our DFT code for the band edges and the permittivity, and pydefect 0.10.1 for the correction"}, "notes": ["Charges from +1 to −1 were calculated, in a supercell of 48 atoms whose images lie 10.1 Å apart. There, at one mean-value k-point, away from Γ, VASP relaxed twelve defect structures with PBEsol, and then, with r²SCAN+rVV10, the best at each charge that the defect held. A relaxation stops, often at its first step in the second functional, once it is predicted to gain under 4 meV more in the first or 8 meV in the second, and that gain is counted. One that runs out of steps may have up to 50 meV left. The size correction (after Kumagai and Oba) uses a static permittivity of 5.6 to 15.1 by axis. Of two sites it is on the one that is lowest at a charge of +1, by 1.04 eV in PBEsol. Its other charges were started only there, and on another site its levels may differ.", "Only the nearest neighbours are listed, so longer bonds may be left out.", "The remaining notes are on the crystal's structure and ground state.", "The gap in r²SCAN+rVV10 is typically 20 to 30% too narrow, by our tests."], "caution": "The crystal's structure or ground state is in some doubt; see the notes after the results.", "structure": {"cell": {"a": 5.144, "b": 18.237, "c": 3.637}, "sites": [["Zr", "4c", 0, 0.1742, 0.25], ["S", "4c", 0, 0.7233, 0.25], ["S", "8g", 0.2015, 0.9118, 0.25]], "relaxed_in": "r²SCAN+rVV10", "starting_structure": "a calculated one from the Alexandria database"}, "values": {"host_band_gap_eV": 1.82, "stable_charges": [1, -1], "transition_levels": [{"charges": "+1/-1", "above_valence_band_eV": 1.59, "below_conduction_band_eV": 0.23}], "formation_energy_with_fermi_level_at_valence_band_top_eV": {"+1": -0.41, "-1": 2.78}, "formation_energy_with_fermi_level_in_mid_gap_eV": 0.51, "growth_for_these_energies": {"favours_the_defect": "most", "chemical_potentials_from_elements_at_0_K_eV": {"Cl": -1.52, "S": -0.34}, "in_equilibrium_with": ["solid ZrS₂ from the Materials Project", "solid ZrCl₄ from the Materials Project"]}}, "ground_state": {"method": "r²SCAN+rVV10", "program": "our DFT code", "energy_above_hull_meV_per_atom": 7, "magnetic_order": "none"}, "notes_on_the_results": {"notes": ["Aligned by the mean electrostatic potential, HSE06's valence-band top lies 0.37 eV below r²SCAN+rVV10's, and its conduction-band bottom 0.19 eV above r²SCAN+rVV10's, whose gap is 1.27 eV with the supercell's settings. Unless it is said below, a deep level stays put while those edges move, so its depth changes by that edge's shift.", "The level (+1/−1) takes more than one electron at once (negative U), and there the charge 0 lies 0.10 eV higher by a hydrogen-like estimate.", "At a charge of +1, it has 4 Zr at 2.69 to 2.82 Å and 2 S at 3.27 Å, where S had 4 Zr at 2.61 to 2.72 Å and 2 S at 3.30 Å. At a charge of −1, it has 4 Zr at 2.65 to 2.90 Å, where S had 4 Zr at 2.61 to 2.72 Å.", "At a charge of −1 the extra electrons spread widely from each of the search's usual starting structures that settled in PBEsol, whose conduction band lies too low. So four distorted starting structures were relaxed again at a k-point where that band lies 0.46 eV higher. The lowest structure that kept those electrons localised was relaxed in r²SCAN+rVV10 at the usual k-point, and kept them there too.", "Cl₂ is taken as no richer than at 1000 K and 1 bar, and all else is at 0 K. With the Fermi level less than 0.41 eV above the valence-band top its energy is below zero, so it would form until it had pushed the Fermi level back.", "The remaining notes are on the crystal's structure and ground state.", "The crystal lies 7 meV per atom above another structure of this formula, one from the Materials Project in space group P2_1/m."], "on_the_method": {"known_error": "Twenty donors' levels were 0.15 eV from measured ones on average, but the seven deeper than 0.1 eV were 0.4 off and the worst 1.4; formation energies were 0.5 eV off for Schottky and Frenkel pairs, nearly all in halides, and a like calculation of neutral oxygen vacancies was 0.8 eV off."}}, "run_times": {"this_property": ["Our DFT code, r²SCAN single point, 2 runs (8 atoms): 4 s (60 k-points) and 17 s (200 k-points) on 4 vCPUs.", "Our DFT code, r²SCAN single point with band energies, 2 runs (8 atoms, 60 k-points): 6 s (bands at 4 k-points) and 22 s (bands at 83 k-points) on 4 vCPUs.", "Our DFT code, HSE06 single point with band energies (8 atoms, 96 k-points, bands at 1 k-point): 38 s on 16 vCPUs (AMD EPYC).", "Our DFT code, r²SCAN single point with band energies (8 atoms, 140 k-points, bands at 4 k-points): 6 s on 4 vCPUs (AMD EPYC).", "Our DFT code, r²SCAN DFPT Γ-point phonons, permittivity and Born charges with their ground state (8 atoms, 120 k-points, further k-points of its own for the field's response): 26 s on 16 vCPUs (AMD EPYC).", "pydefect, finite-size charge corrections, 12 runs: 2 s each on 4 vCPUs (Intel Xeon), summing to 24 s.", "Its runs, timed or not, include those on the perfect crystal, and any on an element, but not those behind its hull of competing phases."]}}